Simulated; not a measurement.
{"material": "amorphous B₀.₆Ta₀.₄O₁.₉ on 4H-SiC", "family": "amorphous insulators on GaN and silicon carbide", "design": {"channel": "4H-SiC", "host": "B", "guest": "Ta", "share": 0.4, "nitrogen": 0}, "what": "one cell of amorphous B₀.₆Ta₀.₄O₁.₉", "formula": "Ta16B24O76", "method": "Quenched from the melt with the learned potential PET-MAD, which also gave the vibrations, and relaxed with its cell in r²SCAN (our DFT code). The gap with vibrations is from one snapshot, so its difference from the gap at rest is noisy. A gap is at Γ. It passes over one filled level for every 20 anions, and up to as many empty ones that are spread over fewer than ten atoms. The optical permittivity is from r²SCAN in VASP.", "check_against_measurements": {"summary": "Barriers for holes were compared with 18 photoemission values from three groups, mostly of simple oxides on GaN. A change of insulator within one group's values was 0.63 eV off, against 1.03 eV for predicting no change, but among the metal oxides alone it was hardly better than predicting no change. Barriers for electrons failed the same check (1.6 eV off, no better than no change), and oxynitrides, the interface's own dipole and the other properties are unchecked.", "properties": {"barrier for holes": {"bar": "missed, with an error in a change of 0.63 eV, where 0.5 was allowed and predicting no change gives 1.03", "least_change_taken_as_resolved": "0.65 eV"}}, "failed": {"barrier for electrons": "an error in a change of 1.63 eV, against a bar of 0.50 and 1.60 for predicting no change"}}, "caveats": ["The hybrid's gaps of these glasses can miss those of real films by about 2 eV either way. Silica's is 9.9 eV against a measured 8.9 (Afanas'ev and Stesmans, 2000), and MgO's barriers on GaN are 2.3 eV for holes and 0.1 for electrons, against a measured 1.2 and 2.8 (Supardan and colleagues, 2019)."], "caution": "Some of these results are doubtful; see the notes after them.", "quench_ps": 14.4, "partly_crystallised": false, "density_g_cm3": 4.041, "optical_permittivity_zz": 2.534, "gap_ev": {"r2scan": 4.204, "hse06": 5.227, "dielectric_dependent_pbe0": 7.389, "dielectric_dependent_pbe0_with_vibrations": 7.349}, "cations": {"B": {"anions_around": 3.042, "median_bond_angstrom": 1.37}, "Ta": {"anions_around": 5.375, "median_bond_angstrom": 1.938}}, "largest_force_left_ev_angstrom": 0.048, "structure_from_learned_potential": {"lattice_angstrom": [[12.195, 0.0, 0.0], [0.0, 12.195, 0.0], [0.0, 0.0, 12.195]], "sites_fractional": [["O", 0.7763, 0.2729, 0.2936], ["B", 0.4974, 0.2111, 0.615], ["O", 0.25, 0.7764, 0.9091], ["O", 0.4911, 0.8477, 0.4585], ["B", 0.8791, 0.4049, 0.675], ["O", 0.7863, 0.9443, 0.012], ["Ta", 0.0311, 0.7367, 0.6247], ["O", 0.8764, 0.6909, 0.6043], ["Ta", 0.3032, 0.1864, 0.2343], ["O", 0.8416, 0.4746, 0.7555], ["O", 0.5551, 0.6836, 0.7289], ["B", 0.0674, 0.264, 0.2927], ["O", 0.6143, 0.2772, 0.8849], ["Ta", 0.4853, 0.3543, 0.4027], ["O", 0.8803, 0.3331, 0.4447], ["O", 0.7928, 0.7186, 0.0099], ["B", 0.5619, 0.5784, 0.6799], ["Ta", 0.1995, 0.8267, 0.043], ["O", 0.1146, 0.9535, 0.9913], ["Ta", 0.0774, 0.065, 0.0877], ["O", 0.0978, 0.3625, 0.2565], ["O", 0.573, 0.8001, 0.9975], ["O", 0.9598, 0.9356, 0.3932], ["O", 0.1206, 0.2948, 0.5981], ["O", 0.8108, 0.5455, 0.9323], ["Ta", 0.1977, 0.3388, 0.7091], ["O", 0.3672, 0.2456, 0.3567], ["O", 0.5229, 0.2494, 0.515], ["Ta", 0.1256, 0.5072, 0.3121], ["O", 0.075, 0.6847, 0.4914], ["O", 0.2566, 0.4949, 0.2244], ["Ta", 0.6286, 0.9211, 0.4903], ["O", 0.2946, 0.9142, 0.1287], ["O", 0.2163, 0.5484, 0.4288], ["O", 0.6394, 0.3945, 0.3782], ["O", 0.1936, 0.1572, 0.1022], ["O", 0.4493, 0.8478, 0.7487], ["B", 0.8131, 0.4585, 0.863], ["Ta", 0.4194, 0.9901, 0.684], ["O", 0.2226, 0.7028, 0.1402], ["O", 0.3845, 0.6741, 0.8141], ["B", 0.6733, 0.3055, 0.3217], ["B", 0.3448, 0.1676, 0.8181], ["O", 0.2444, 0.2125, 0.7956], ["B", 0.4615, 0.7392, 0.7672], ["B", 0.8868, 0.9233, 0.3082], ["Ta", 0.6909, 0.8198, 0.0738], ["O", 0.8464, 0.8245, 0.2747], ["O", 0.5581, 0.9939, 0.6134], ["O", 0.2653, 0.0239, 0.2864], ["O", 0.4107, 0.1425, 0.6324], ["B", 0.9398, 0.4213, 0.4813], ["O", 0.1063, 0.4508, 0.7762], ["O", 0.9226, 0.456, 0.5862], ["Ta", 0.5787, 0.0868, 0.2309], ["B", 0.3394, 0.4214, 0.2169], ["O", 0.6503, 0.9624, 0.1659], ["O", 0.3406, 0.5972, 0.5973], ["O", 0.788, 0.3581, 0.9042], ["O", 0.9788, 0.8881, 0.6244], ["B", 0.8735, 0.2831, 0.3461], ["B", 0.1106, 0.6928, 0.1553], ["O", 0.5916, 0.027, 0.3711], ["B", 0.7386, 0.7911, 0.296], ["B", 0.795, 0.6556, 0.9204], ["O", 0.5623, 0.2413, 0.7033], ["O", 0.6637, 0.5692, 0.6298], ["O", 0.6973, 0.8146, 0.3956], ["O", 0.0077, 0.1062, 0.4844], ["O", 0.4339, 0.1073, 0.1831], ["O", 0.0677, 0.9989, 0.2224], ["O", 0.2104, 0.5988, 0.8388], ["O", 0.0568, 0.7687, 0.0905], ["B", 0.5338, 0.2485, 0.8116], ["B", 0.2344, 0.9789, 0.5174], ["O", 0.7711, 0.1877, 0.8113], ["O", 0.3192, 0.3223, 0.1627], ["O", 0.7718, 0.0045, 0.5006], ["O", 0.679, 0.7453, 0.2145], ["O", 0.147, 0.1864, 0.314], ["B", 0.8425, 0.1968, 0.726], ["O", 0.3077, 0.9399, 0.5917], ["B", 0.3201, 0.9389, 0.2363], ["B", 0.118, 0.5621, 0.7871], ["O", 0.3268, 0.7576, 0.4154], ["B", 0.4085, 0.8302, 0.3882], ["O", 0.4301, 0.2338, 0.8501], ["B", 0.3949, 0.4892, 0.6096], ["O", 0.0056, 0.478, 0.4118], ["O", 0.0637, 0.6215, 0.2269], ["O", 0.3188, 0.4099, 0.655], ["O", 0.9608, 0.2314, 0.297], ["Ta", 0.7982, 0.0563, 0.1111], ["O", 0.8767, 0.2931, 0.682], ["O", 0.3622, 0.0547, 0.8161], ["Ta", 0.1044, 0.0336, 0.381], ["O", 0.0419, 0.6332, 0.7442], ["O", 0.8504, 0.0157, 0.2514], ["O", 0.2175, 0.0837, 0.4895], ["O", 0.6848, 0.157, 0.1238], ["Ta", 0.7414, 0.6981, 0.6699], ["O", 0.4014, 0.8833, 0.2887], ["O", 0.4876, 0.5003, 0.6815], ["B", 0.2804, 0.6844, 0.8492], ["O", 0.4305, 0.453, 0.5004], ["O", 0.6897, 0.8259, 0.6108], ["B", 0.7238, 0.2751, 0.8654], ["O", 0.1651, 0.9084, 0.4584], ["O", 0.9347, 0.1225, 0.0604], ["O", 0.5876, 0.2367, 0.2928], ["Ta", 0.2433, 0.6767, 0.5152], ["O", 0.7771, 0.7038, 0.8188], ["O", 0.4351, 0.4322, 0.2718], ["Ta", 0.9111, 0.012, 0.5576], ["O", 0.8806, 0.1008, 0.6793], ["O", 0.1885, 0.7554, 0.6435]]}, "structure_after_r2scan": {"lattice_angstrom": [[12.158, 0.453, -0.203], [0.453, 12.341, 0.343], [-0.203, 0.343, 11.998]], "sites_fractional": [["O", 0.7638, 0.2849, 0.2955], ["B", 0.49, 0.2069, 0.6196], ["O", 0.286, 0.7564, 0.936], ["O", 0.5056, 0.8502, 0.4627], ["B", 0.8827, 0.4237, 0.6699], ["O", 0.7895, 0.9373, 0.017], ["Ta", 0.0385, 0.7439, 0.6497], ["O", 0.8854, 0.7015, 0.6412], ["Ta", 0.2876, 0.1768, 0.2234], ["O", 0.8486, 0.488, 0.7562], ["O", 0.554, 0.6757, 0.7041], ["B", 0.0658, 0.2758, 0.3069], ["O", 0.6281, 0.2826, 0.8782], ["Ta", 0.4579, 0.3431, 0.392], ["O", 0.8644, 0.3704, 0.4329], ["O", 0.7954, 0.7055, 0.0261], ["B", 0.5662, 0.58, 0.6436], ["Ta", 0.1939, 0.8189, 0.0392], ["O", 0.1077, 0.9468, 0.9784], ["Ta", 0.0704, 0.059, 0.0731], ["O", 0.1206, 0.3635, 0.3226], ["O", 0.5778, 0.8091, 0.0077], ["O", 0.9692, 0.927, 0.3962], ["O", 0.1431, 0.3057, 0.6193], ["O", 0.8326, 0.5368, 0.9445], ["Ta", 0.2244, 0.3389, 0.7315], ["O", 0.3542, 0.2299, 0.3453], ["O", 0.5071, 0.2403, 0.5131], ["Ta", 0.1073, 0.5226, 0.3006], ["O", 0.0652, 0.6892, 0.5148], ["O", 0.2185, 0.4926, 0.1901], ["Ta", 0.635, 0.923, 0.4971], ["O", 0.2879, 0.9008, 0.1279], ["O", 0.1982, 0.597, 0.3883], ["O", 0.6066, 0.3912, 0.3702], ["O", 0.1817, 0.1468, 0.084], ["O", 0.4622, 0.8395, 0.7563], ["B", 0.8265, 0.4611, 0.8666], ["Ta", 0.4262, 0.9858, 0.6933], ["O", 0.1684, 0.7431, 0.1823], ["O", 0.3979, 0.6641, 0.8075], ["B", 0.6558, 0.3077, 0.3172], ["B", 0.3675, 0.1515, 0.8387], ["O", 0.2669, 0.2085, 0.825], ["B", 0.4692, 0.7301, 0.7593], ["B", 0.8924, 0.9247, 0.3104], ["Ta", 0.699, 0.8186, 0.0832], ["O", 0.8533, 0.8311, 0.2736], ["O", 0.5587, 0.9952, 0.6159], ["O", 0.2612, 0.0156, 0.2791], ["O", 0.407, 0.1423, 0.6472], ["B", 0.9243, 0.4525, 0.4687], ["O", 0.1356, 0.4522, 0.7987], ["O", 0.9156, 0.4793, 0.5777], ["Ta", 0.5733, 0.0911, 0.2245], ["B", 0.3014, 0.4126, 0.1955], ["O", 0.6553, 0.9666, 0.1671], ["O", 0.3022, 0.5722, 0.5933], ["O", 0.7964, 0.3616, 0.9], ["O", 0.9874, 0.8996, 0.6362], ["B", 0.862, 0.3137, 0.3394], ["B", 0.0811, 0.6928, 0.1335], ["O", 0.5901, 0.0276, 0.3684], ["B", 0.7513, 0.7963, 0.3074], ["B", 0.7952, 0.6443, 0.9369], ["O", 0.5609, 0.2383, 0.7024], ["O", 0.6744, 0.5729, 0.6089], ["O", 0.7193, 0.8213, 0.4099], ["O", 0.0001, 0.1065, 0.4593], ["O", 0.4255, 0.1041, 0.1738], ["O", 0.0639, 0.989, 0.2112], ["O", 0.239, 0.5886, 0.8678], ["O", 0.0667, 0.7303, 0.0233], ["B", 0.5473, 0.2397, 0.8147], ["B", 0.2392, 0.9705, 0.5175], ["O", 0.7872, 0.2012, 0.7998], ["O", 0.2834, 0.3146, 0.1472], ["O", 0.7735, 0.0072, 0.5104], ["O", 0.6884, 0.7489, 0.2317], ["O", 0.1291, 0.1775, 0.2951], ["B", 0.8571, 0.215, 0.7149], ["O", 0.3138, 0.9398, 0.6011], ["B", 0.3149, 0.9254, 0.2348], ["B", 0.1462, 0.5601, 0.8131], ["O", 0.3543, 0.7473, 0.4466], ["B", 0.4194, 0.8217, 0.4007], ["O", 0.4592, 0.2047, 0.8686], ["B", 0.3856, 0.4778, 0.5969], ["O", 0.9839, 0.5116, 0.3972], ["O", 0.0265, 0.6166, 0.1901], ["O", 0.3502, 0.3972, 0.6779], ["O", 0.9543, 0.274, 0.2883], ["Ta", 0.7921, 0.0538, 0.1073], ["O", 0.888, 0.313, 0.6759], ["O", 0.379, 0.0394, 0.8325], ["Ta", 0.1026, 0.0242, 0.3707], ["O", 0.0668, 0.6384, 0.7725], ["O", 0.8521, 0.0217, 0.2542], ["O", 0.2108, 0.0736, 0.4808], ["O", 0.6762, 0.1588, 0.1148], ["Ta", 0.7428, 0.6884, 0.6801], ["O", 0.3965, 0.8656, 0.2944], ["O", 0.494, 0.5088, 0.6265], ["B", 0.306, 0.6714, 0.8678], ["O", 0.3885, 0.4358, 0.4849], ["O", 0.6918, 0.824, 0.6246], ["B", 0.7365, 0.2835, 0.8571], ["O", 0.1807, 0.8969, 0.4569], ["O", 0.9226, 0.1182, 0.0492], ["O", 0.5794, 0.2348, 0.2856], ["Ta", 0.233, 0.6874, 0.513], ["O", 0.7507, 0.6894, 0.8358], ["O", 0.3976, 0.4193, 0.2542], ["Ta", 0.9157, 0.0214, 0.556], ["O", 0.8963, 0.1227, 0.6651], ["O", 0.1955, 0.7613, 0.6485]]}, "notes_on_the_results": {"known_limit": "Against 12 measured cases on GaN and SiC, ten of this method's conduction edges were within about 0.8 eV, as often high as low. MgO's was about 3 eV too low, and that of an oxide of Al and Ti 1.5 eV too high. So a change in the barrier for electrons between insulators was no better than predicting none. "}, "run_times": ["r²SCAN and HSE06 on the channel's crystal in our DFT code (8 atoms): 8 s on 16 vCPUs (Intel Xeon).", "melt, quench and vibrations of the glass with PET-MAD, 6 runs (116 atoms): 1,143 to 2,749 s each on 4 vCPUs (AMD EPYC, Intel Xeon).", "r²SCAN relaxation of the glass in our DFT code, 6 runs (116 atoms): 215 to 746 s each on 16 vCPUs (AMD EPYC, Intel Xeon).", "levels of the glass in our DFT code, once with HSE06 and twice with dielectric-dependent PBE0, 6 runs (116 atoms): 225 to 488 s each on 16 vCPUs (AMD EPYC, Intel Xeon).", "melt and quench of the insulator on the channel with PET-MAD, 10 runs (290 atoms): 1,222 to 2,003 s each on 16 vCPUs (AMD EPYC).", "r²SCAN relaxation of the stack in our DFT code, 10 runs (386 atoms): 206 to 440 s each on 16 vCPUs (AMD EPYC, Intel Xeon)."]}